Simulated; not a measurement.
{"formula": "Cu2VGe", "space_group": "P4/mmm", "property": "relaxed structure and formation energy", "method": {"name": "r²SCAN", "program": "dft", "known_error": "On magnetic metals in our tests, it missed measured formation enthalpies by 0.08 eV per atom and volumes by 2% on average. Its competing phases and elements may have used any of our builds. Put on one zero, their energies agreed within 0.13 meV per atom in nine of ten, but about one magnetic run in fifty ended in another state."}, "notes": ["A learned potential took the relaxation's first steps, and DFT finished it. No distortion of lower symmetry was looked for, except any that an order of spins or orbitals brings, so the crystal may be unstable against one.", "The hull is built from a list of measured and predicted phases of these elements, in the same method. Most of those were relaxed by a learned potential and then loosely by DFT, which in a few left the potential's cell as it was.", "In our tests the cohesive energies of 22 transition metals missed by 0.4 eV per atom on average, and a compound carries its elements' errors in proportion.", "The states at the Fermi level are averaged over about 0.1 eV.", "The formation energy is relative to fcc Cu, bcc V and diamond Ge.", "Our list of phases has no other structure of this formula, so none was compared.", "r²SCAN can give a metal moments that are too large, or that the real one lacks, and can choose the wrong order."], "caution": "Some of these results are doubtful; see the notes after them.", "values": {"formation_energy_eV_per_atom": -0.074, "energy_above_hull_meV_per_atom": 95, "cohesive_energy_eV_per_atom": 4.16, "band_gap_eV": 0.0, "states_at_fermi_level_per_eV_per_atom": 0.38, "unenhanced_sommerfeld_coefficient_mJ_per_K2_per_mol_of_atoms": 0.89, "density_g_per_cm3": 8.06, "volume_Å3_per_atom": 12.91, "magnetic_order": "antiferromagnetic", "kind_of_order_is_decided_in_this_method": true, "net_moment_μB_per_formula_unit": 0.0, "dimensions_of_bonding": 3, "is_polar": false, "nearest_neighbours_Å": {"Cu–Cu": 2.56, "V–Ge": 2.56}, "neighbours": {"Cu": "4 Cu at 2.56 Å, 4 V at 2.67 Å and 4 Ge at 2.67 Å [cuboctahedron]", "V": "4 Ge at 2.56 Å and 8 Cu at 2.67 Å [cuboctahedron]", "Ge": "4 V at 2.56 Å and 8 Cu at 2.67 Å [cuboctahedron]"}, "shortest_distances_of_other_pairs_Å": {"V–V": 3.63, "Ge–Ge": 3.63}, "lowest_mixture_of_other_formulas": [{"formula": "Cu", "share_of_atoms": 0.5}, {"formula": "V5Ge3", "space_group": "I4/mcm", "share_of_atoms": 0.4, "formation_energy_eV_per_atom": -0.422, "structure_is_from": "the Materials Project"}, {"formula": "Ge", "share_of_atoms": 0.1}], "energy_above_that_mixture_meV_per_atom": 95}, "structure": {"cell": {"a": 3.625, "c": 3.929}, "sites": [["Cu", "2e", 0, 0.5, 0.5], ["V", "1a", 0, 0, 0], ["Ge", "1c", 0.5, 0.5, 0]], "relaxed_in": "r²SCAN", "before_relaxation": {"source": "a calculated one from the Alexandria database", "space_group": "P4/mmm", "cell": {"a": 3.638, "c": 3.953}, "sites": [["Cu", "2e", 0, 0.5, 0.5], ["V", "1a", 0, 0, 0], ["Ge", "1c", 0.5, 0.5, 0]]}}, "notes_on_the_results": {"notes": ["In its magnetic order, a distortion strains the crystal by up to 0.3%, which is averaged out in the structure that is given."]}, "run_times": {"relaxation_and_ground_state": ["The learned potential PET-OMat, first guess at the structure, which DFT may not use (4 atoms): 11 s on 4 vCPUs (Intel Xeon).", "r²SCAN single point, 12 runs: from 8 s (4 atoms, 192 k-points, spin-polarised) to 28 s (8 atoms, 384 k-points, spin-polarised, light settings) on 4 vCPUs (Intel Xeon), summing to 2.8 min.", "r²SCAN single point (8 atoms, 900 k-points, spin-polarised): 25 s on 16 vCPUs (Intel Xeon).", "r²SCAN relaxation, 2 runs (4 atoms, 700 k-points, spin-polarised, 6 steps): 18 to 20 s each on 4 vCPUs (Intel Xeon).", "r²SCAN relaxation, 3 runs (spin-polarised, 5 steps): from 16 s (8 atoms, 350 k-points) to 25 s (4 atoms, 3,888 k-points) on 16 vCPUs (Intel Xeon), summing to 60 s.", "r²SCAN single point (8 atoms, 300 k-points, spin-polarised, light settings): 42 s on 4 vCPUs (Intel Xeon).", "r²SCAN single point with band energies (8 atoms, 900 k-points, bands at 317 k-points, spin-polarised): 10 s on 16 vCPUs (AMD EPYC).", "Together these used 43 vCPU-minutes."]}}